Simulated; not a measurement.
{"formula": "Ni2GaP", "space_group": "P2_1/c", "property": "electric field gradients and quadrupole couplings", "method": {"name": "r²SCAN", "program": "our DFT code", "known_error": "In our tests on 74 crystals, 83 quadrupole couplings of various elements lay typically 10% from the measured ones, and within 25% four times in five, though small ones can be far off."}, "notes": ["The gradients are for atoms at rest. Vzz is the tensor's principal value of largest size. A coupling is the size of eQVzz/h, for the isotope's tabulated quadrupole moment Q (Stone, IAEA, INDC(NDS)-0833, 2021). A site's number counts its element's sites in the structure's order."], "caution": "Some of these results are doubtful; see the notes after them.", "structure": {"cell": {"a": 6.822, "b": 5.624, "c": 5.176, "beta": 90.39}, "sites": [["Ni", "4e", 0.0954, 0.1985, 0.4954], ["Ni", "4e", 0.3391, 0.6929, 0.0076], ["Ga", "4e", 0.3837, 0.1101, 0.1958], ["P", "4e", 0.1302, 0.5653, 0.3122]], "relaxed_in": "r²SCAN", "starting_structure": "a calculated one from the Alexandria database"}, "values": {"sites": {"Ni1": {"Vzz_1e21_V_per_m2": -0.65, "asymmetry": 0.27, "isotope": "61Ni", "quadrupole_coupling_size_MHz": 2.54, "highest_NQR_line_MHz": 1.29}, "Ni2": {"Vzz_1e21_V_per_m2": -2.05, "asymmetry": 0.2, "isotope": "61Ni", "quadrupole_coupling_size_MHz": 8.04, "highest_NQR_line_MHz": 4.05}, "Ga": {"Vzz_1e21_V_per_m2": 5.32, "asymmetry": 0.68, "Vzz_axis": "at 80° to its shortest bond (to Ni)", "isotope": "69Ga", "quadrupole_coupling_size_MHz": 22.0, "highest_NQR_line_MHz": 11.8}, "P": {"Vzz_1e21_V_per_m2": -3.28, "asymmetry": 0.22}}}, "ground_state": {"method": "r²SCAN", "program": "our DFT code", "energy_above_hull_meV_per_atom": 17, "magnetic_order": "none"}, "notes_on_the_results": {"notes": ["By Löwdin's projections, Ga's p orbital along the axis of Vzz holds 0.68 electrons, and the two across it 0.80 each on average. These counts move charge from anions to cations, so they compare only between sites with like neighbours, and to about 0.03 electron. In our tests an imbalance of under 0.2 electron followed the gradient poorly.", "The gradient at Ni1 and Ni2 is less sure than the known error says. In our repeats of gradients over 0.3 × 10²¹ V/m² that passed our other checks, our DFT code's and VASP's sizes differed by over a quarter at 17 of 48 sites of Ni and 12 of 44 of Ir, against 4% of all others.", "At Ni1, Ni2 and P, a coarser mesh of k-points may change the gradient by up to a quarter, or by 0.04 × 10²¹ V/m² where it is small."]}, "run_times": {"this_property": ["Our DFT code, r²SCAN single point with electric field gradients, 2 runs (16 atoms): 23 s (480 k-points) and 56 s (960 k-points) on 16 vCPUs (AMD EPYC).", "Our DFT code, r²SCAN single point (16 atoms, 420 k-points): 28 s on 16 vCPUs (AMD EPYC).", "Together these used 29 vCPU-minutes."]}}